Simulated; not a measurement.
{"fragment": "CH2CN", "formula": "C2H2N", "face": "Co(0001)", "about": "Part of a network of reactions for the thermal atomic layer deposition of Co on itself. The slab was cut from the crystal at rev-vdW-DF2's lattice (a = 2.478, c = 4.003 Å), and is 6.0 Å thick, with its lowest 50% of atoms held. It's a magnet in rev-vdW-DF2, with up to 1.7 μB on an atom, and the learned potentials that proposed its structures take no spin. In rev-vdW-DF2's tests of this slab with Cl, CO and an adatom, a finer k-mesh than the energies' moved an energy of adsorption by up to 0.02 eV (1.2%), a wider cell (where the site was the same) by 0.01 eV (0.7%), and more held layers by 0.02 eV (0.9%), where the percentages are of those energies' mean size. r²SCAN+rVV10 makes the clean slab a stronger magnet than rev-vdW-DF2 does (1.80 μB an atom against 1.67), and can stand apart on it: counted from CH₄ and H₂, it puts a C atom 0.67 eV higher, against at most 0.13 on the pure metals without spin.", "method": "Plane-wave PAW DFT. rev-vdW-DF2 made the structures and vibrations, from starts that learned potentials proposed, and r²SCAN+rVV10, optB88-vdW and RPBE are single points on those structures. optB88-vdW is close kin to rev-vdW-DF2, so their agreement shows little, and RPBE has no dispersion, so it binds large fragments too weakly. A star marks what is adsorbed. Each fragment is alone in its cell on a clean face, where a film that grows is crowded and rough. Energies are electronic, with no zero-point energy unless they say so. The slab is Co64, with its lowest 32 atoms held, in a cell of 0.85 nm² by 22.5 Å, with a dipole correction. Its k-mesh is 2×2 shifted for structures and 3×3 shifted for energies, which are extrapolated from a Gaussian smearing of 0.2 eV. Each energy had a search for lower electronic states. rev-vdW-DF2's also tested for a magnet, and the other methods have spin only where it found one. Free molecules and solids were relaxed in rev-vdW-DF2 too, in cells and meshes of their own, and each method has one cutoff for them and the slab. Atoms count as bonded within 1.22 times the sum of their covalent radii plus 0.1 Å, and hollows of different stacking aren't told apart. Wavenumbers are with the slab held still, so by the reduced mass the stretch of a bond to one of its atoms is too low, by up to about half where that atom is much the lighter.", "search": "The learned potential PET-MAD relaxed 112 starts, which were made by docking it at random sites. It then tried 64 changes to the lowest. Another learned potential relaxed 144 more starts. DFT relaxed 2 of the proposed structures.", "known_errors": ["Against 9 binding energies of H, O and small molecules on Ru, Rh and Ir, derived from measurements, the mean absolute error was 0.33 eV (29% of the mean size) in rev-vdW-DF2, 0.49 (43%) in r²SCAN+rVV10, 0.33 (29%) in optB88-vdW and 0.29 (25%) in RPBE. In rev-vdW-DF2, all of them were too strong. RPBE's error is mostly that of NH₃ and two alkanes, which it binds too weakly or not at all. In rev-vdW-DF2, 7 differences between them of over 0.2 eV (0.61 on average) were 25% off, and 100% had the right sign. So rev-vdW-DF2 missed our pass mark (0.2 eV and 25%, with differences under 50% off and 85% right in sign). Trends between faces are barely tested. No measured case had a halogen, a precursor or a large ligand, or was on Mo or a compound.", "A random 75 early fragments were searched again, about three times as hard and from another seed. In rev-vdW-DF2 that found a state over 0.1 eV lower (3% of a mean formation energy) in 6 of them, by at most 0.8 eV. The larger ones among them had had about 50 to 65 starts on PET-MAD, where later ones have 112."], "first_starts_that_became_something_else_on_PET-MAD": {"CH2NC*": 1}, "formation_energy_eV": {"reaction": "2 CH4(g) + NH3(g) → CH2CN* + 4.5 H2(g)", "rev-vdW-DF2": 2.56, "r²SCAN+rVV10": 2.96, "optB88-vdW": 2.6, "RPBE": 3.74, "range": "1.18 eV, 40% of their mean size (0.40 eV without RPBE)", "signs": "agree"}, "in_rev-vdW-DF2": {"bonded": "C to 1 Co; C to 3 Co; N to 3 Co", "bonds_to_the_slab_Å": {"C1–Co(s)": [2.05], "C4–Co(s)": [2.0, 2.05, 2.15], "N5–Co(s)": [1.94, 1.99, 2.02]}, "own_bonds_Å": {"C1–H2": 1.09, "C1–H3": 1.09, "C1–C4": 1.42, "C4–N5": 1.3}, "bader_charge_e": -0.85, "bader_charges_e": {"C1": -0.09, "H2": 0.06, "H3": 0.06, "C4": 0.24, "N5": -1.11}, "work_function_eV": {"clean": 5.21, "with_it": 4.85}, "d_band_centre_of_the_bonded_atoms_when_clean_eV": -1.39, "moment_of_the_cell_μB": {"clean": 106.89, "with_it": 105.48}, "largest_move_of_a_slab_atom_Å": 0.14, "wavenumbers_cm-1": "82 148 206 278 323 364 493 609 822 905 966 1380 1531 2998 3076", "structure_Å": "C1 0.00 0.00 2.17; H2 -0.29 0.91 2.71; H3 0.81 -0.58 2.63; C4 -1.02 -0.72 1.48; N5 -2.20 -1.24 1.37; Co(s) 0.26 0.17 0.14; Co(s) -2.27 0.22 0.01; Co(s) -0.94 -2.08 0.03; Co(s) -3.47 -1.99 0.11"}, "run_times": ["a search for a fragment's poses with the learned potential PET-MAD (69 atoms): 478 s on 16 vCPUs (Intel Xeon).", "relaxations with a learned potential, and not DFT (69 atoms): 16 s on one shared H100.", "rev-vdW-DF2 relaxation of a slab, 3 runs (64 to 69 atoms): 82 to 297 s each on 16 vCPUs (AMD EPYC, Intel Xeon).", "rev-vdW-DF2 single point on a slab, with a search for lower electronic states, 3 runs (64 to 69 atoms): 138 to 294 s each on 16 vCPUs (AMD EPYC, Intel Xeon).", "r²SCAN+rVV10 single point on a slab, with a search for lower electronic states, 2 runs (64 to 69 atoms): 241 to 701 s each on 16 vCPUs (AMD EPYC, Intel Xeon).", "optB88-vdW single point on a slab, with a search for lower electronic states, 2 runs (64 to 69 atoms): 159 to 277 s each on 16 vCPUs (AMD EPYC, Intel Xeon).", "RPBE single point on a slab, with a search for lower electronic states, 2 runs (64 to 69 atoms): 124 to 150 s each on 16 vCPUs (AMD EPYC).", "rev-vdW-DF2 force constants of an adsorbate by finite differences in the DFT code (69 atoms): 689 s on 16 vCPUs (AMD EPYC)."]}